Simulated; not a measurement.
{"formula": "ScV3B8", "space_group": "P6/mmm", "property": "Bader charges", "method": {"name": "r²SCAN, with Bader's analysis of the density", "program": "our DFT code", "known_error": "In our tests on over 100 crystals, our DFT code's and VASP's mean charges of an element differed by 0.01 e in the median, and by about 0.3 e at most, in perchlorates, where our DFT code's match a calculation with all the electrons."}, "notes": ["A Bader charge is not an oxidation state: in a salt it's usually smaller, and in an alloy it also counts how the atoms share the space.", "Our own script averages the atoms' charges, and gives any maximum of the density on a bond between two like atoms of a non-metal or metalloid to those atoms.", "Electrons between the atoms, as in an electride, count as an atom's unless the density has a maximum there."], "values": {"mean_charges_e": {"Sc": 1.49, "V": 1.33, "B": -0.68}, "mean_basin_volumes_Å3": {"Sc": 9.2, "V": 8.0, "B": 8.2}}, "structure": {"cell": {"a": 3.011, "c": 12.604}, "sites": [["Sc", "1a", 0, 0, 0], ["V", "1b", 0, 0, 0.5], ["V", "2e", 0, 0, 0.2643], ["B", "4h", "1/3", "2/3", 0.1414], ["B", "4h", "1/3", "2/3", 0.3809]], "relaxed_in": "r²SCAN", "starting_structure": "a calculated one, made by putting other elements into a structure from the Materials Project or the Crystallography Open Database and relaxing it with the learned potential PET-OMat"}, "ground_state": {"method": "r²SCAN", "program": "our DFT code", "energy_above_hull_meV_per_atom": 0, "magnetic_order": "none"}, "run_times": {"this_property": ["Our DFT code, r²SCAN single point with Bader charges (12 atoms, 1,024 k-points): 19 s on 4 vCPUs (AMD EPYC)."]}}